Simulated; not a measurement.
{"formula": "AgSe", "space_group": "C2/c", "property": "orbital make-up of the electronic states", "method": {"name": "r²SCAN, with Löwdin's projections of the states", "program": "our DFT code", "known_error": "In our tests on 61 crystals, our DFT code and VASP agreed within 0.05 eV on a centre and 1 point on a share nine times in ten, but another choice of orbitals often changes a share by 10 to 60% of itself, and typically moves a centre by 0.1 eV, or by 0.3 for an early metal's d and 0.7 for a metal's p."}, "notes": ["Our DFT code projects the states on free atoms' orbitals, made orthogonal by Löwdin's method, and our own script averages over energy, so counts and shares are approximate.", "A shell's centre is the mean energy of the middle 80% of its filled states, over all its element's atoms, and its marks are the means around their 10% and 90% points. Its count includes its share of the bonds, so a formally empty shell has one too.", "Energies are from the Fermi level, and states are counted down to −12 eV, or −17 for Se 4p. A shell may have gaps between its marks, so its centre is a mean and needn't be a level. Weight in a distant band can pull a mark far out, and the centre too.", "Densities of states are of both spins, and are converged to about 5%, except beside narrow peaks and in dips. Those at the Fermi level are averaged over about 0.1 eV, so beside a steep edge they take in its tail.", "The rest of the states lies in shells that aren't named, such as most elements' outer s, or in no orbital, as between the atoms. Most metals' empty p shells aren't projected on, so their neighbours' counts and shares take in part of that weight.", "These states are calculated without spin–orbit coupling, which would split Se 4p."], "values": {"filled_shells": {"Ag 4d": {"electrons_per_atom": 9.6, "centre_eV": -4.34, "lower_mark_eV": -5.5, "upper_mark_eV": -2.9}, "Se 4p": {"electrons_per_atom": 4.6, "centre_eV": -3.05, "lower_mark_eV": -5.7, "upper_mark_eV": -0.9}}, "states_at_the_fermi_level_per_eV_per_atom": 0.35, "mean_states_per_eV_per_atom_in_ranges_from_the_fermi_level": {"−1.5 to 0 eV": 0.47, "−0.3 to 0 eV": 0.35, "0 to 0.3 eV": 0.38, "0 to 1.5 eV": 0.33}, "shares_at_the_fermi_level_percent": {"Se 4p": 72, "Ag 4d": 21, "the rest": 7}, "states_at_the_fermi_level_per_eV_per_atom_of_its_element": {"Ag 4d": 0.15, "Se 4p": 0.5}}, "structure": {"cell": {"a": 6.423, "b": 4.468, "c": 6.557, "beta": 106.67}, "sites": [["Ag", "4c", 0.25, 0.25, 0], ["Se", "4e", 0, 0.1225, 0.25]], "relaxed_in": "r²SCAN", "starting_structure": "a calculated one from the Alexandria database"}, "ground_state": {"method": "r²SCAN", "program": "our DFT code", "energy_above_hull_meV_per_atom": 26, "magnetic_order": "none"}, "notes_on_the_results": {"notes": ["Within 1.5 eV of the Fermi level the density of states, per eV and atom and averaged over about 0.1 eV, is highest (0.97) at −1.45 eV. Within 1.5 eV of the Fermi level it is lowest (0.000) at the upper end of that range."]}, "run_times": {"this_property": ["Our DFT code, r²SCAN single point with density of states (4 atoms, 600 k-points, 3,564-point k-mesh for the density of states): 19 s on 16 vCPUs (AMD EPYC)."]}}